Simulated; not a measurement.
{"formula": "BaTaAsO6", "space_group": "P312", "property": "band gap under pressure", "method": {"name": "r²SCAN, from cells of slightly less and more volume with the shape and atoms relaxed, at 0 K", "program": "dft", "known_error": "In our tests of r²SCAN on nine mostly stiff crystals without moments, the gap's dE/d ln V was on average 1.0 eV from the measured one and its dE/dP 7 meV per GPa, though a soft crystal's error per GPa can be many times that."}, "notes": ["The slopes leave out spin–orbit coupling, which can change them.", "The remaining notes are on the crystal's structure and ground state.", "In a wide-gap oxide of Ti, V, Nb, Ta, Mo or W, the gap in r²SCAN is typically 0 to 15% below the measured edge of absorption, by our tests."], "caution": "Some of these results are doubtful; see the notes after them.", "structure": {"cell": {"a": 5.161, "c": 5.735}, "sites": [["Ba", "1a", 0, 0, 0], ["Ta", "1d", "1/3", "2/3", 0.5], ["As", "1f", "2/3", "1/3", 0.5], ["O", "6l", 0.4017, 0.0203, 0.3137]], "relaxed_in": "r²SCAN", "starting_structure": "a calculated one from the Alexandria database"}, "values": {"gap_slope_with_pressure_meV_per_GPa": 9.9, "gap_slope_with_log_volume_eV": -0.96, "least_direct_gap_slope_with_log_volume_eV": -0.96, "hydrostatic_bulk_modulus_GPa": 97.2}, "ground_state": {"method": "r²SCAN", "program": "dft", "energy_above_hull_meV_per_atom": 70, "band_gap_eV": 3.0, "band_gap_with_spin_orbit_eV": 2.98, "magnetic_order": "none"}, "notes_on_the_results": {"notes": ["With 2% less and more volume (steps of 0.02 in ln V), and the shape and atoms relaxed, the pressure changes by +2.03 and −1.85 GPa, which is a bulk modulus of 97.2 GPa. Each 1% of volume changes a by 0.18% and c by 0.65%.", "The r²SCAN gap changes by +18 meV when squeezed and by −21 meV when stretched, so dE/d ln V is −0.96 eV and dE/dP is 9.9 meV per GPa.", "The gap stays direct, so the least direct gap has nearly the same slope.", "A slope of under 1 eV in the volume is within the method's error, so even its sign is unsure."]}, "run_times": {"this_property": ["r²SCAN relaxation in a fixed cell, 5 runs (9 atoms, 7×7×7 k-mesh): from 8 s (2 steps) to 13 s (4 steps) on 16 vCPUs (AMD EPYC), summing to 50 s.", "r²SCAN single point with band energies, 3 runs (9 atoms, 81 k-points, bands at 38 k-points): 11 s each on 4 vCPUs (AMD EPYC), summing to 33 s.", "Together these used 16 vCPU-minutes."]}}